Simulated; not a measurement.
{"material": "amorphous SiO₂/largely crystalline HfO₂ with an oxide layer of 50% Ce and 50% Cs, at 3.6×10¹⁴ cations/cm²", "family": "thinner and thicker dipole layers between amorphous silica and largely crystalline hafnia", "design": {"dopant": "Ce", "codopant": "Cs", "share": 50, "cations": 4}, "added_cations_1e14_per_cm2": {"Ce": 1.81, "Cs": 1.81}, "method": "Learned potentials made this structure. NEP89 quenched the two films, and PET-MAD relaxed them, and then, with every mass set to 25 u, melted the middle of the stack at 5000 K, held it at 3200 K for 4.5 ps, cooled it to 1400 K in 9 ps and then to 100 K, and relaxed it. r²SCAN at 500 eV (PAW, Γ point, dipole correction) then relaxed it for up to 12 steps, towards 0.12 eV/Å. Atoms tagged 0 stayed where the potentials put them, and those tagged 2 moved as one body. The undoped stacks' and crystalline oxides' values were calculated beforehand in the DFT code, with the same PAW files. A threshold shift is the vacuum step of a blank, which is the same stack with a layer of HfO₂, less this stack's. The blank's layer has as many cations as this one. What HSE06 adds to the blank is taken from a blank with eight. No cell was tested for whether bonds still join the silica to the hafnia.", "check_against_measurements": "At this dose the method failed its check. With La, Al and Y, mean shifts from the blank were 0.165 V off, where predicting no shift gives 0.166, though the three came out in the measured order. From the stack with no layer, which wasn't the check's zero, they were 0.05 V off. The measured values were interpolated or scaled from other doses, and the other elements and quantities are unchecked at this one. No measured shift was compared for Ce. No measured shift was compared for Cs.", "limits": "There is no silicon channel, gate metal or fixed charge, and the layer was put at the interface by hand. The potentials have no explicit long-range electrostatics. PET-MAD's energies favour large dipoles more than r²SCAN's do, so it probably exaggerates differences between layers. The slab's free faces can set its gap. The melt's height is fixed by an assumed volume for each oxide, which the added thickness mostly repeats.", "note": "This is one small glass. Its step scatters from glass to glass by 0.6 to 1.2 V, depending on the layer, so only the mean of many is a prediction. A state's shares are as the DFT code divides it among the atoms, and another division would give other shares.", "zero_of_the_shifts": "The blank only adds HfO₂ to HfO₂, which should shift nothing, yet its vacuum step lies 0.21 ± 0.05 V from that of the stack with no layer, for an unknown cause. So the zero of these shifts is unsure by about that much, and those from the blank were mostly more negative than the measured ones.", "threshold_shift_of_all_cells_V": {"mean": -0.886, "standard_error": 0.075, "cells": 119, "mean_from_the_stack_with_no_layer": -0.658}, "r2SCAN": {"vacuum_step_hafnia_less_silica_eV": -0.194, "slab_gap_eV": 1.321, "highest_filled_state_shares": {"O": 0.95, "Si": 0.0, "Hf": 0.05, "Ce": 0.0, "Cs": 0.0}, "lowest_empty_state_shares": {"O": 0.03, "Si": 0.0, "Hf": 0.0, "Ce": 0.97, "Cs": 0.0}, "threshold_shift_V": -1.054, "largest_force_left_eV_per_angstrom": 0.102, "dopants": {"Ce": {"effective_coordination_number": 5.68, "oxygen_bond_angstrom": 2.275, "share_of_its_oxygens_on_Si": 0.64, "share_of_its_oxygens_on_Hf": 0.45}, "Cs": {"effective_coordination_number": 6.65, "oxygen_bond_angstrom": 3.254, "share_of_its_oxygens_on_Si": 0.8, "share_of_its_oxygens_on_Hf": 0.53}}, "Si_O_Si_bridges": 38, "oxygens_on_one_Si": 19, "O_O_bonds": 0}, "structure_from_the_learned_potentials": {"cell_angstrom": [10.5, 10.5, 28.0], "elements": "O O O O O O O O O O Si O O Si O Si O Si Si Si O O Si O Si Si O O O O O O O O O Si Si Si Si O O O O Si Si Si Si O O O O O O Si O Si Si Si O Si Si O O O Si O O O O O O O Hf O O Hf O O O Hf Hf O Hf O Hf Hf Hf Hf O Hf O O Hf O O O Hf Hf Hf O O O O O O O O O O O O Hf Hf O Hf Hf O O O Hf O O Hf O O O O O Hf O O O O O O Hf O O Hf O O O O Hf Ce Ce O O O O O Cs Cs", "tags": "000000101001100110010111001110000001011111110011010100101011101010111111111211222211112211212122112222211112221211221211111121212122122122112222111111111", "positions_angstrom": [[5.554, 1.892, 6.033], [6.562, 4.452, 5.524], [10.26, 9.547, 7.47], [0.335, 1.472, 8.589], [4.855, 10.169, 7.397], [3.696, 0.195, 5.056], [6.268, 3.828, 12.188], [0.95, 10.071, 5.143], [1.231, 8.234, 12.015], [6.982, 8.707, 7.498], [5.445, 3.518, 6.327], [6.407, 6.859, 16.662], [5.619, 9.401, 9.814], [2.313, 3.588, 5.96], [0.058, 5.784, 7.736], [4.646, 6.358, 9.53], [3.585, 2.478, 14.064], [0.138, 5.9, 6.121], [1.889, 1.726, 8.192], [5.342, 3.978, 16.612], [4.656, 7.613, 8.302], [1.576, 7.254, 9.479], [1.672, 8.582, 10.522], [7.686, 3.804, 9.756], [2.177, 0.62, 5.517], [10.296, 10.442, 8.799], [5.302, 2.67, 10.185], [9.844, 0.372, 11.947], [7.753, 1.866, 11.265], [8.821, 9.131, 5.44], [3.919, 3.954, 5.869], [5.776, 3.847, 7.917], [0.394, 7.495, 5.771], [2.238, 0.575, 7.125], [6.264, 9.827, 5.257], [4.593, 8.853, 10.951], [7.304, 8.705, 5.885], [2.506, 2.287, 12.842], [0.23, 6.409, 9.197], [9.66, 6.239, 10.26], [8.836, 0.143, 9.455], [6.166, 5.836, 9.63], [3.118, 9.304, 10.505], [3.78, 3.264, 10.152], [7.601, 5.665, 5.967], [6.919, 4.729, 8.721], [8.544, 0.469, 11.026], [1.026, 2.884, 13.146], [7.612, 5.646, 7.589], [3.112, 3.234, 11.629], [9.173, 5.46, 5.52], [5.81, 9.574, 15.71], [2.057, 3.175, 7.508], [10.387, 9.056, 5.927], [0.737, 9.672, 9.821], [5.102, 0.3, 5.913], [9.687, 8.168, 16.235], [5.566, 8.991, 8.263], [3.764, 4.906, 9.614], [6.564, 10.002, 12.839], [6.737, 3.04, 10.869], [7.103, 7.134, 5.43], [4.15, 4.689, 17.413], [1.957, 2.213, 5.094], [6.502, 8.468, 16.669], [1.336, 4.87, 5.61], [4.464, 7.208, 10.922], [2.59, 1.925, 17.045], [6.213, 8.77, 18.234], [5.101, 9.379, 12.412], [2.941, 2.047, 9.401], [7.394, 9.932, 11.466], [6.556, 6.17, 18.546], [9.508, 4.062, 18.161], [7.983, 2.389, 15.488], [1.365, 7.202, 21.411], [9.653, 0.67, 14.631], [8.338, 6.704, 19.227], [8.365, 5.836, 22.887], [10.115, 4.537, 22.516], [4.868, 1.953, 21.414], [4.868, 5.833, 22.883], [10.195, 5.889, 18.725], [8.59, 9.657, 19.187], [0.923, 2.996, 17.492], [7.747, 0.222, 15.288], [6.613, 9.786, 22.513], [6.618, 4.54, 22.514], [1.479, 4.68, 18.403], [8.173, 2.672, 17.588], [6.614, 8.313, 21.121], [10.288, 8.212, 14.741], [1.364, 1.951, 21.415], [1.327, 7.045, 19.278], [1.364, 8.642, 22.936], [8.363, 0.584, 22.89], [3.031, 5.981, 18.589], [10.238, 0.124, 18.834], [10.113, 9.787, 22.514], [3.116, 3.063, 21.13], [10.115, 3.063, 21.128], [8.362, 8.643, 22.933], [4.869, 3.393, 22.94], [8.176, 1.777, 19.349], [2.324, 0.672, 12.751], [4.817, 6.752, 19.288], [4.978, 1.4, 19.288], [4.862, 0.584, 22.886], [10.115, 8.313, 21.124], [3.115, 8.314, 21.124], [6.402, 0.973, 13.7], [8.365, 7.201, 21.409], [3.108, 0.9, 18.789], [9.956, 1.539, 17.4], [4.864, 7.202, 21.409], [3.116, 4.537, 22.516], [1.287, 1.865, 19.306], [1.366, 5.832, 22.884], [3.747, 10.093, 17.389], [6.828, 0.027, 18.979], [2.819, 7.152, 17.011], [9.884, 6.737, 16.936], [2.1, 8.95, 17.066], [5.267, 2.39, 16.241], [8.366, 3.394, 22.94], [5.793, 4.566, 15.149], [10.112, 5.784, 20.928], [8.483, 3.828, 13.542], [8.365, 1.95, 21.416], [6.651, 4.213, 17.697], [1.364, 3.391, 22.944], [3.108, 0.535, 20.929], [7.27, 0.772, 17.196], [3.115, 5.786, 20.93], [10.111, 0.535, 20.931], [9.905, 2.706, 14.283], [4.865, 8.641, 22.937], [6.612, 0.535, 20.93], [6.653, 3.188, 14.03], [1.67, 9.876, 18.853], [1.362, 0.583, 22.888], [6.617, 5.785, 20.926], [6.618, 3.064, 21.127], [3.114, 9.788, 22.514], [0.653, 9.873, 13.435], [3.939, 0.801, 15.432], [7.538, 9.254, 13.851], [2.233, 9.836, 15.246], [0.339, 3.614, 15.706], [0.025, 9.258, 17.135], [8.145, 8.796, 16.308], [2.208, 5.76, 14.093], [7.969, 6.589, 12.506]]}, "structure_after_r2SCAN": {"cell_angstrom": [10.5, 10.5, 28.0], "elements": "O O O O O O O O O O Si O O Si O Si O Si Si Si O O Si O Si Si O O O O O O O O O Si Si Si Si O O O O Si Si Si Si O O O O O O Si O Si Si Si O Si Si O O O Si O O O O O O O Hf O O Hf O O O Hf Hf O Hf O Hf Hf Hf Hf O Hf O O Hf O O O Hf Hf Hf O O O O O O O O O O O O Hf Hf O Hf Hf O O O Hf O O Hf O O O O O Hf O O O O O O Hf O O Hf O O O O Hf Ce Ce O O O O O Cs Cs", "tags": "000000101001100110010111001110000001011111110011010100101011101010111111111211222211112211212122112222211112221211221211111121212122122122112222111111111", "positions_angstrom": [[5.554, 1.892, 6.033], [6.562, 4.452, 5.524], [10.26, 9.547, 7.47], [0.335, 1.472, 8.589], [4.855, 10.169, 7.397], [3.696, 0.195, 5.056], [6.313, 3.801, 12.261], [0.95, 10.071, 5.143], [1.13, 8.269, 12.037], [6.982, 8.707, 7.498], [5.445, 3.518, 6.327], [6.394, 6.844, 16.796], [5.612, 9.416, 9.816], [2.313, 3.588, 5.96], [0.058, 5.784, 7.736], [4.655, 6.36, 9.552], [3.514, 2.409, 14.139], [0.138, 5.9, 6.121], [1.889, 1.726, 8.192], [5.388, 4.013, 16.71], [4.656, 7.613, 8.302], [1.523, 7.24, 9.539], [1.641, 8.589, 10.56], [7.665, 3.797, 9.77], [2.177, 0.62, 5.517], [10.296, 10.442, 8.799], [5.293, 2.683, 10.245], [9.852, 0.355, 11.986], [7.755, 1.851, 11.274], [8.821, 9.131, 5.44], [3.919, 3.954, 5.869], [5.776, 3.847, 7.917], [0.394, 7.495, 5.771], [2.238, 0.575, 7.125], [6.264, 9.827, 5.257], [4.609, 8.858, 10.976], [7.304, 8.705, 5.885], [2.474, 2.218, 12.881], [0.188, 6.402, 9.208], [9.552, 6.234, 10.2], [8.848, 0.12, 9.49], [6.172, 5.838, 9.625], [3.112, 9.258, 10.566], [3.766, 3.257, 10.2], [7.601, 5.665, 5.967], [6.919, 4.729, 8.721], [8.555, 0.455, 11.064], [0.992, 2.796, 13.213], [7.612, 5.646, 7.589], [3.078, 3.177, 11.67], [9.173, 5.46, 5.52], [5.8, 9.56, 15.835], [2.057, 3.175, 7.508], [10.387, 9.056, 5.927], [0.777, 9.69, 9.794], [5.102, 0.3, 5.913], [9.678, 8.149, 16.37], [5.566, 8.991, 8.263], [3.764, 4.908, 9.669], [6.576, 10.011, 12.904], [6.742, 3.039, 10.91], [7.103, 7.134, 5.43], [4.184, 4.73, 17.491], [1.957, 2.213, 5.094], [6.494, 8.452, 16.794], [1.336, 4.87, 5.61], [4.517, 7.214, 10.941], [2.625, 1.922, 17.209], [6.221, 8.749, 18.365], [5.116, 9.401, 12.434], [2.945, 2.056, 9.398], [7.414, 9.918, 11.533], [6.556, 6.172, 18.689], [9.537, 4.014, 18.293], [7.996, 2.378, 15.6], [1.363, 7.144, 21.571], [9.647, 0.648, 14.712], [8.339, 6.654, 19.384], [8.363, 5.778, 23.047], [10.113, 4.479, 22.676], [4.865, 1.895, 21.574], [4.865, 5.776, 23.043], [10.196, 5.852, 18.879], [8.577, 9.638, 19.319], [0.922, 2.964, 17.652], [7.738, 0.209, 15.396], [6.611, 9.728, 22.673], [6.616, 4.482, 22.674], [1.505, 4.663, 18.51], [8.181, 2.638, 17.72], [6.612, 8.255, 21.281], [10.278, 8.207, 14.874], [1.362, 1.893, 21.575], [1.323, 7.001, 19.432], [1.362, 8.584, 23.096], [8.361, 0.526, 23.05], [3.032, 5.98, 18.732], [10.223, 0.096, 18.988], [10.111, 9.73, 22.674], [3.114, 3.005, 21.29], [10.113, 3.005, 21.288], [8.36, 8.585, 23.093], [4.866, 3.335, 23.1], [8.164, 1.755, 19.484], [2.298, 0.61, 12.726], [4.816, 6.722, 19.441], [4.976, 1.344, 19.426], [4.86, 0.526, 23.046], [10.113, 8.255, 21.284], [3.113, 8.256, 21.284], [6.431, 0.979, 13.772], [8.362, 7.143, 21.569], [3.098, 0.861, 18.955], [9.952, 1.5, 17.528], [4.862, 7.144, 21.569], [3.114, 4.479, 22.676], [1.278, 1.834, 19.454], [1.364, 5.774, 23.044], [3.734, 10.081, 17.523], [6.819, 0.013, 19.121], [2.798, 7.162, 17.16], [9.864, 6.725, 17.093], [2.079, 8.957, 17.184], [5.287, 2.426, 16.323], [8.364, 3.336, 23.1], [5.828, 4.585, 15.23], [10.11, 5.726, 21.088], [8.53, 3.841, 13.66], [8.363, 1.893, 21.576], [6.684, 4.218, 17.796], [1.362, 3.333, 23.104], [3.106, 0.477, 21.089], [7.259, 0.752, 17.314], [3.113, 5.728, 21.09], [10.109, 0.477, 21.091], [9.922, 2.693, 14.42], [4.863, 8.584, 23.097], [6.61, 0.478, 21.09], [6.706, 3.197, 14.12], [1.661, 9.847, 18.986], [1.36, 0.525, 23.048], [6.615, 5.728, 21.086], [6.616, 3.006, 21.287], [3.112, 9.731, 22.674], [0.635, 9.857, 13.522], [3.931, 0.817, 15.612], [7.508, 9.244, 13.941], [2.218, 9.873, 15.369], [0.408, 3.558, 15.832], [0.011, 9.247, 17.261], [8.133, 8.777, 16.419], [2.592, 5.57, 14.467], [8.146, 6.612, 12.615]]}, "run_times": ["melt and quench of 2 cells with the learned potential PET-MAD, 64 runs (153 atoms): 3,071 to 5,132 s each on 4 vCPUs (AMD EPYC, Intel Xeon).", "r²SCAN relaxation, 125 runs (153 atoms): 310 to 4,930 s each on 16 vCPUs (AMD EPYC, Intel Xeon).", "HSE06 single point, 4 runs (153 atoms): 398 to 984 s each on 16 vCPUs (AMD EPYC, Intel Xeon).", "r²SCAN relaxation, with no result as it passed its time limit: 21,604 s on 16 vCPUs (AMD EPYC)."]}